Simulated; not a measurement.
{"formula": "BaCa2RhO5", "space_group": "Immm", "property": "refractive index and optical absorption", "method": {"name": "r²SCAN by independent particles, moved to HSE06's gap, without excitons, local fields, phonons or spin–orbit coupling", "program": "dft", "known_error": "We have no test on magnets, and in our tests on 54 other crystals with direct gaps over 1.2 eV, it missed the refractive index measured below the gap by 3% on average."}, "notes": ["The onsets share the error of HSE06's gap. In our one test on a magnet of a 4d or 5d metal HSE06's gap was about 2 eV wider than the measured one, and in 44 magnetic insulators of 3d metals it missed by 0.7 eV on average.", "The remaining notes are on the crystal's structure and ground state.", "r²SCAN can choose the wrong magnetic order, or give one to a crystal that really has none."], "caution": "Some of these results are doubtful; see the notes after them.", "values": {"refractive_index_at_long_wavelengths": 2.78, "electronic_permittivity": 8.4, "refractive_index_at_589_nm": 1.8, "refractive_index_at_589_nm_by_polarisation": {"along a": 1.25, "along b": 2.13, "along c": 2.03}, "birefringence_at_long_wavelengths": 1.782, "birefringence_at_589_nm": 0.877, "abbe_number": null, "onset_of_direct_absorption_at_1_per_μm_eV": 1.58, "onset_above_band_gap_eV": 0.08, "onset_of_direct_absorption_at_10_per_μm_eV": 1.72, "direct_absorption_at_589_nm_per_μm": 43, "efficiency_of_an_ideal_solar_cell_0.5_μm_thick_by_direct_absorption_percent": 28.6}, "structure": {"cell": {"a": 3.774, "b": 5.823, "c": 11.277}, "sites": [["Ba", "2a", 0, 0, 0], ["Ca", "4j", 0.5, 0, 0.2862], ["Rh", "2c", 0.5, 0.5, 0], ["O", "2d", 0.5, 0, 0.5], ["O", "8l", 0, 0.2344, 0.3648]], "relaxed_in": "r²SCAN", "starting_structure": "a calculated one, made by putting other elements into a structure from the Materials Project or the Crystallography Open Database and relaxing it with the learned potential PET-OMat"}, "ground_state": {"method": "r²SCAN", "program": "dft", "energy_above_hull_meV_per_atom": 17, "magnetic_order": "antiferromagnetic"}, "notes_on_the_results": {"notes": ["Every transition is moved up by 1.30 eV, which makes the least direct gap 1.58 eV, as in HSE06. The band gap in HSE06 is 1.50 eV, and without phonons nothing is absorbed between the two.", "The transition across r²SCAN's least direct gap is forbidden or nearly so: its Kane energy 2|p|²/m is under 0.01 eV. No transition at that point up to 3.0 eV higher has a mean Kane energy of 1 eV.", "The polarisations' onsets lie close together: their spread, from where one reaches 1 per μm to where all do, is 0.07 eV.", "Up to 9 eV, the mean ε₂, smoothed, has peaks of 32 at 1.8 eV, 2.4 at 4.3 eV, 4.2 at 5.9 eV and 7.2 at 7.1 eV.", "Light of 589 nm lies above the direct gap, so the index there is the real part of a complex one, which we haven't tested and which can change fast with the wavelength. The mean index doesn't rise from 656 nm to 486, where it is 3.30 and 1.53, so it has no Abbe number.", "The mean indices, the absorption, its onsets and the efficiency are from n and k averaged over the three principal polarisations, whose permittivities are the eigenvalues of the complex tensor. The electronic permittivity is the mean of those eigenvalues in the static limit, and so needn't be the mean index squared. At 589 nm the three polarisations have indices of 1.25, 2.03 and 2.13, and coefficients 4πk/λ of 126, 0.98 and 1.1 per μm. Where the polarisations differ much, a real film or powder can be far from their mean, depending on its grains' size and orientation. For the first polarisation, ε₁ is negative, and a flat face would reflect 88% of the light, so the coefficient says how fast light dies away inside the crystal, and not how much of a beam is absorbed. Strong transitions at lower photon energies push at least one polarisation's ε₁ near or below zero there. Local fields and those transitions' lifetimes would move and weaken that resonance, so the values at this wavelength are only rough.", "Sunlight (AM1.5G) offers 28.9 mA/cm² above the band gap of 1.50 eV, of which a film 500 nm thick on a mirror, with no reflection at its front, absorbs 25.9 by direct transitions. With only the radiative loss of a perfect absorber with that gap, a film's efficiency would be 28.6%. That is as uncertain as the absorption near the edge.", "Part of the solar current comes from photon energies at which a polarisation has a negative ε₁, and a flat face would reflect over 90% of its light. Leaving those k out would lower the efficiency from 28.6 to 21.9%.", "The shift exceeds the gap that it corrects, so the strength of the absorption near the edge is uncertain. Where that absorption is strong, the index is uncertain too, even at long wavelengths. In a magnet one shift for all transitions is crude, and those within an ion's own shell, which colour many such crystals, are missing. Its magnetic order, with its orbitals, has less symmetry than the given structure, and so adds to any difference between polarisations. Domains, or warmth, would average that part out.", "The order of its spins splits polarisations that the given structure makes alike, so the spread of the onsets is unsure, and the birefringence may owe something to that order.", "HSE06 can hold up moments and open a false gap in a compound of a 4d or 5d metal that is really a metal, as many ruthenates and molybdates are.", "The remaining notes are on the crystal's structure and ground state.", "In its magnetic order, a distortion shifts atoms by up to 0.02 Å, which is averaged out in the structure that is given.", "Without a U, the gap in r²SCAN of a compound with moments on an open d shell can be several times too narrow.", "The ground state leaves out spin–orbit coupling, which is strong on Rh, and can change or remove the moments, and with them the order and any gap."]}, "run_times": {"this_property": ["HSE06 single point with band energies (36 atoms, 15 k-points, bands at 7 k-points, spin-polarised): 1.7 min on 16 vCPUs (AMD EPYC).", "PBEsol+U single point, 6 runs (36 atoms, 9 k-points, spin-polarised): 17 to 39 s each on 4 vCPUs (AMD EPYC), summing to 2.5 min.", "PBEsol+U search for the lowest filling of the orbitals (36 atoms, 9 k-points, spin-polarised, light settings): 11 min on 4 vCPUs (AMD EPYC).", "HSE06 single point with band energies (36 atoms, 15 k-points, bands at 7 k-points, spin-polarised): 14 min on 16 vCPUs (AMD EPYC).", "r²SCAN single point with independent-particle optics, 2 runs (36 atoms, 100 k-points, spin-polarised): 97 s (1 k-point for the optics, 122 empty bands) and 69 min (187 empty bands) on 16 vCPUs (AMD EPYC).", "Together these used 24 vCPU-hours."]}}